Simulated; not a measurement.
{"formula": "Ba8PdBi5", "space_group": "I-4", "property": "relaxed structure and formation energy", "method": {"name": "r²SCAN+rVV10", "program": "dft"}, "notes": ["A learned potential took the relaxation's first steps, and DFT finished it. No distortion of lower symmetry was looked for, except any that an order of spins or orbitals brings, so the crystal may be unstable against one.", "The hull is built from a list of measured and predicted phases of these elements, in the same method. Most of those were relaxed by a learned potential and then loosely by DFT, which in a few left the potential's cell as it was.", "In our tests the cohesive energies of 22 transition metals missed by 0.4 eV per atom on average, and a compound carries its elements' errors in proportion.", "Without spin–orbit coupling, which lowers free atoms of Tl, Pb, Bi and Po, the cohesive energy is too high.", "The states at the Fermi level are averaged over about 0.1 eV.", "A label such as Ba1 counts that element's sites, in the structure's order.", "The formation energy is relative to bcc Ba, fcc Pd (ferromagnetic in r²SCAN+rVV10, unlike the real metal; the moments lower that metal by about 10 meV per Pd atom) and rhombohedral Bi.", "Our list of phases has no other structure of this formula, so none was compared."], "caution": "Some of these results are doubtful; see the notes after them.", "structure": {"cell": {"a": 10.468, "c": 10.503}, "sites": [["Ba", "8g", 0.0685, 0.3127, 0.9521], ["Ba", "8g", 0.0748, 0.176, 0.3043], ["Pd", "2a", 0, 0, 0], ["Bi", "2c", 0, 0.5, 0.25], ["Bi", "8g", 0.1248, 0.2498, 0.6274]], "relaxed_in": "r²SCAN+rVV10", "before_relaxation": {"source": "a calculated one from the Alexandria database", "space_group": "I-4", "cell": {"a": 10.628, "c": 10.683}, "sites": [["Ba", "8g", 0.0662, 0.3109, 0.9507], ["Ba", "8g", 0.0741, 0.1782, 0.3076], ["Pd", "2a", 0, 0, 0], ["Bi", "2c", 0, 0.5, 0.25], ["Bi", "8g", 0.1258, 0.2494, 0.6286]]}}, "values": {"formation_energy_eV_per_atom": -1.06, "energy_above_hull_meV_per_atom": 61, "cohesive_energy_eV_per_atom": 3.56, "band_gap_eV": 0.0, "states_at_fermi_level_per_eV_per_atom": 0.77, "unenhanced_sommerfeld_coefficient_mJ_per_K2_per_mol_of_atoms": 1.82, "density_g_per_cm3": 6.49, "volume_Å3_per_atom": 41.1, "magnetic_order": "none", "formation_energy_with_spin_orbit_eV_per_atom": -1.07, "band_gap_with_spin_orbit_eV": 0.0, "states_at_fermi_level_with_spin_orbit_per_eV_per_atom": 0.53, "dimensions_of_bonding": 3, "is_polar": false, "nearest_neighbours_Å": {"Ba–Pd": 3.39, "Ba–Bi": 3.5}, "neighbours": {"Ba1": "1 Pd at 3.39 Å, 5 Bi at 3.50 to 3.87 Å and 3 Ba (1 at 3.97, 1 at 4.04 and 1 at 4.18 Å)", "Ba2": "5 Bi at 3.51 to 3.73 Å, 1 Pd at 3.77 Å and 3 Ba (1 at 3.97, 1 at 4.00 and 1 at 4.04 Å)", "Pd": "8 Ba (4 at 3.39 and 4 at 3.77 Å)", "Bi1": "8 Ba (4 at 3.53 and 4 at 3.76 Å)", "Bi2": "8 Ba at 3.50 to 3.87 Å"}, "lowest_mixture_of_other_formulas": [{"formula": "Ba3Bi2", "space_group": "I-42d", "share_of_atoms": 0.893, "formation_energy_eV_per_atom": -1.177, "structure_is_by_analogy": true}, {"formula": "BaPd2", "space_group": "Fd-3m", "share_of_atoms": 0.107, "formation_energy_eV_per_atom": -0.657, "structure_is_from": "the Materials Project"}], "energy_above_that_mixture_meV_per_atom": 61}, "notes_on_the_results": {"notes": ["The values with spin–orbit coupling rest on a further run, with no atom moved. All the others leave it out. The coupling's change in the states at the Fermi level is only rough, above all near a band's edge, since its tetrahedra aren't corrected for the bands' curvature.", "No moments survive from a start with parallel spins.", "Its Fermi level lies about 0.2 eV below a gap of about 1.0 eV, with 1 hole between them for every 14 atoms.", "Spin–orbit coupling's change in the states at the Fermi level is so large that it may come from a sharp peak in the density of states, and is then unreliable."], "on_the_method": {"known_error": "On compounds with a large volume per atom in our tests, it missed measured formation enthalpies by 0.06 eV per atom and volumes by 1.7% on average. Its competing phases and elements may have used any of our builds. Put on one zero, their energies agreed within 0.13 meV per atom in nine of ten, but about one magnetic run in fifty ended in another state."}}, "run_times": {"relaxation_and_ground_state": ["The learned potential PET-MAD, first guess at the structure, which DFT may not use (14 atoms): 16 s on 4 vCPUs (AMD EPYC).", "r²SCAN+rVV10 single point, 2 runs (14 atoms): 23 s (4×4×4 k-mesh, light settings) and 63 s (3×3×3 k-mesh, spin-polarised) on 4 vCPUs (Intel Xeon).", "r²SCAN+rVV10 single point (14 atoms, 4×4×4 k-mesh, spin-polarised, light settings): 20 s on 16 vCPUs (Intel Xeon).", "r²SCAN+rVV10 relaxation, 2 runs (14 atoms): 23 s (192 k-points, 2 steps) and 24 s (4×4×4 k-mesh, 5 steps) on 16 vCPUs (AMD EPYC).", "r²SCAN+rVV10 single point with band energies (14 atoms, 96 k-points, bands at 89 k-points): 30 s on 16 vCPUs (AMD EPYC).", "r²SCAN+rVV10 single point with density of states (14 atoms, 32 k-points, 256-point k-mesh for the density of states): 24 s on 16 vCPUs (Intel Xeon).", "r²SCAN+rVV10+SOC single point with density of states (14 atoms, 32 k-points, 256-point k-mesh for the density of states): 32 s on 16 vCPUs (AMD EPYC).", "Together these used 48 vCPU-minutes."]}}